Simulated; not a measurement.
{"formula": "Ba3SrPd", "space_group": "Pmn2_1", "property": "magnetic moments under pressure", "method": {"name": "r²SCAN+rVV10, from cells of slightly less and more volume with the shape and atoms relaxed, at 0 K", "program": "dft", "known_error": "In our tests of r²SCAN on three strongly magnetic metals, the net moment's fall with pressure was within 12% of the measured one in two of them, but three times too small in YFe₂, and in 29 crystals whose d ln m/d ln V was 1 or more, another meta-GGA found no magnetic order in half, and typically differed by a factor of two in the rest."}, "notes": ["Its molecules, chains or layers are only weakly bound to one another, so the modulus, and any slope per GPa, is rough.", "The remaining notes are on the crystal's structure and ground state.", "r²SCAN+rVV10 can give a metal moments that are too large, or that the real one lacks, and can choose the wrong order."], "caution": "The crystal's structure or ground state is in some doubt; see the notes after the results.", "values": {"log_moment_slope_with_log_volume": -0.16, "hydrostatic_bulk_modulus_GPa": 13.2}, "structure": {"cell": {"a": 8.919, "b": 7.744, "c": 7.389}, "sites": [["Ba", "2a", 0, 0.1705, 0], ["Ba", "4b", 0.2486, 0.3347, 0.49], ["Sr", "2a", 0, 0.8192, 0.4834], ["Pd", "2a", 0, 0.5021, 0.2388]], "relaxed_in": "r²SCAN+rVV10", "starting_structure": "a calculated one from the Alexandria database"}, "ground_state": {"method": "r²SCAN+rVV10", "program": "dft", "energy_above_hull_meV_per_atom": 10, "magnetic_order": "ferromagnetic", "kind_of_order_is_decided_in_this_method": false}, "notes_on_the_results": {"notes": ["With 2% less and more volume (steps of 0.02 in ln V), and the shape and atoms relaxed, in the same magnetic order, the pressure changes by +0.28 and −0.25 GPa, which is a bulk modulus of 13.2 GPa. Each 1% of volume changes a by 0.31%, b by 0.38% and c by 0.31%.", "The integral of the spin density's size, which is 0.32 μB per atom, changes by +0.22% when squeezed and by −0.42% when stretched, so d ln m/d ln V is −0.16. The net moment changes by +0.017 and −0.020 μB per formula unit.", "The remaining notes are on the crystal's structure and ground state.", "The magnetic order is undecided, since no order with opposed spins was tried."]}, "run_times": {"this_property": ["r²SCAN+rVV10 relaxation in a fixed cell, 6 runs (10 atoms, 200 k-points, spin-polarised): from 2.0 min (1 step) to 6.3 min (2 steps) on 16 vCPUs (Intel Xeon), summing to 26 min."]}}